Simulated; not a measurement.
{"formula": "RbTl3In2Br6", "space_group": "C2/m", "property": "spin–orbit splittings at the band edges", "method": {"name": "r²SCAN with spin–orbit coupling", "program": "dft", "known_error": "In our tests on 11 semiconductors with no atom heavier than tellurium, r²SCAN's split-off energies were typically 5% under the measured ones (in Carrier and Wei, arXiv:cond-mat/0403409), while its gaps are usually too narrow, and its spin splittings have had only one test against measurement (Sakano et al., arXiv:1205.3005)."}, "notes": ["The bands, and so the gap, were made self-consistent with spin–orbit coupling, with no atom moved.", "The crystal has an inversion, which with time reversal keeps every level twofold, so no band's spins are split.", "Coordinates of k are in the reciprocal axes of the conventional cell.", "The remaining notes are on the crystal's structure and ground state.", "Without spin–orbit coupling, the gap in r²SCAN+rVV10 of a halide of Tl or Pb is typically about 10% too narrow.", "With spin–orbit coupling a gap in r²SCAN+rVV10 is usually too narrow, so it needn't be nearer the real one than the gap without."], "values": {"r²SCAN_gap_without_the_coupling_eV": 2.27, "r²SCAN_gap_with_the_coupling_eV": 2.13, "valence_top_at": "Γ", "conduction_bottom_at": "zone-boundary point k = (0, 1, 0)", "valence_spin_splitting_meV": 0, "valence_spin_splitting_coefficient_α_eV_Å": 0, "conduction_spin_splitting_meV": 0, "conduction_spin_splitting_coefficient_α_eV_Å": 0}, "structure": {"cell": {"a": 8.116, "b": 14.037, "c": 8.119, "beta": 109.44}, "sites": [["Rb", "2a", 0, 0, 0], ["Tl", "2d", 0, 0.5, 0.5], ["Tl", "4h", 0, 0.1641, 0.5], ["In", "4g", 0, 0.3324, 0], ["Br", "4i", 0.2591, 0, 0.7543], ["Br", "8j", 0.2455, 0.3304, 0.7473]], "relaxed_in": "r²SCAN+rVV10", "starting_structure": "a calculated one from the Alexandria database"}, "ground_state": {"method": "r²SCAN+rVV10", "program": "dft", "energy_above_hull_meV_per_atom": 50, "magnetic_order": "none"}, "notes_on_the_results": {"notes": ["Without the coupling, neither edge is a threefold level that lies clear of the other bands, so no split-off energy is given."]}, "run_times": {"this_property": ["r²SCAN single point, 2 runs (12 atoms): 10 s (3×3×3 k-mesh) and 23 s (96 k-points) on 4 vCPUs (Intel Xeon).", "r²SCAN single point with band energies, 2 runs (12 atoms, 3×3×3 k-mesh): 8 s (bands at 46 k-points) and 15 s (bands at 75 k-points) on 16 vCPUs (Intel Xeon).", "r²SCAN+SOC single point with band energies (12 atoms, 3×3×3 k-mesh, with a search for the band edges over many further k-points): 22 s on 16 vCPUs (Intel Xeon).", "Together these used 14 vCPU-minutes."]}}